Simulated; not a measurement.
{"formula": "BaV8O21", "space_group": "P-1", "property": "Bader charges", "method": {"name": "r²SCAN, with Bader's analysis of the density", "program": "our DFT code", "known_error": "In our tests on over 100 crystals, our DFT code's and VASP's mean charges of an element differed by 0.01 e in the median, and by about 0.3 e at most, in perchlorates, where our DFT code's match a calculation with all the electrons."}, "notes": ["Sites are numbered by element in the order of the structure's list, and are given only where an element's atoms differ by 0.05 e or more.", "A Bader charge is not an oxidation state: in a salt it's usually smaller, and in an alloy it also counts how the atoms share the space.", "Our own script averages the atoms' charges, and gives any maximum of the density on a bond between two like atoms of a non-metal or metalloid to those atoms.", "The remaining notes are on the crystal's structure and ground state.", "The gap in r²SCAN is typically 20 to 30% too narrow, by our tests."], "structure": {"cell": {"a": 7.108, "b": 7.745, "c": 14.863, "alpha": 89.04, "beta": 89.86, "gamma": 76.87}, "sites": [["Ba", "2i", 0.2364, 0.053, 0.689], ["V", "2i", 0.0445, 0.8197, 0.9249], ["V", "2i", 0.083, 0.6637, 0.5214], ["V", "2i", 0.0712, 0.6195, 0.7293], ["V", "2i", 0.1568, 0.3772, 0.9275], ["V", "2i", 0.3426, 0.625, 0.0725], ["V", "2i", 0.4306, 0.3813, 0.269], ["V", "2i", 0.4117, 0.3397, 0.4762], ["V", "2i", 0.4553, 0.1803, 0.0753], ["O", "1a", 0, 0, 0], ["O", "1d", 0.5, 0, 0], ["O", "2i", 0.0249, 0.9098, 0.8264], ["O", "2i", 0.0319, 0.8154, 0.4455], ["O", "2i", 0.0639, 0.7698, 0.6242], ["O", "2i", 0.0959, 0.6111, 0.0335], ["O", "2i", 0.1071, 0.5716, 0.8587], ["O", "2i", 0.1423, 0.4236, 0.4667], ["O", "2i", 0.1325, 0.4251, 0.6878], ["O", "2i", 0.1727, 0.3335, 0.2611], ["O", "2i", 0.1913, 0.2344, 0.0492], ["O", "2i", 0.1931, 0.2236, 0.8555], ["O", "2i", 0.303, 0.7777, 0.1427], ["O", "2i", 0.3086, 0.765, 0.9514], ["O", "2i", 0.321, 0.6861, 0.7428], ["O", "2i", 0.3526, 0.5862, 0.523], ["O", "2i", 0.3907, 0.5706, 0.3123], ["O", "2i", 0.3927, 0.4274, 0.1408], ["O", "2i", 0.4026, 0.3872, 0.9652], ["O", "2i", 0.4324, 0.191, 0.5536], ["O", "2i", 0.4489, 0.2289, 0.3752], ["O", "2i", 0.4837, 0.0892, 0.1734]], "relaxed_in": "r²SCAN", "starting_structure": "a calculated one from the Materials Project"}, "values": {"mean_charges_e": {"Ba": 1.75, "V": 2.31, "O": -0.96}, "charges_of_unlike_sites_e": {"O1": -0.97, "O2": -0.97, "O3": -0.82, "O4": -0.83, "O5": -1.02, "O6": -1.16, "O7": -1.06, "O8": -1.12, "O9": -0.85, "O10": -0.96, "O11": -1.07, "O12": -0.8, "O13": -0.69, "O14": -1.08, "O15": -1.04, "O16": -1.12, "O17": -0.74, "O18": -1.08, "O19": -1.16, "O20": -0.83, "O21": -1.02, "O22": -0.82}, "mean_basin_volumes_Å3": {"Ba": 25.7, "V": 6.7, "O": 14.4}}, "ground_state": {"method": "r²SCAN", "program": "our DFT code", "energy_above_hull_meV_per_atom": 7, "magnetic_order": "none"}, "notes_on_the_results": {"notes": ["The basins leave out 4% of the cell, where the density is under 0.001 electrons per bohr³."]}, "run_times": {"this_property": ["Our DFT code, r²SCAN single point with Bader charges (60 atoms, 48 k-points): 70 s on 16 vCPUs (AMD EPYC)."]}}